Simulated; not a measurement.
{"formula": "Hf4In5Ga2", "space_group": "P2/m", "property": "orbital make-up of the electronic states", "method": {"name": "r²SCAN, with Löwdin's projections of the states", "program": "our DFT code", "known_error": "In our tests on 61 crystals, our DFT code and VASP agreed within 0.05 eV on a centre and 1 point on a share nine times in ten, but another choice of orbitals often changes a share by 10 to 60% of itself, and typically moves a centre by 0.1 eV, or by 0.3 for an early metal's d and 0.7 for a metal's p."}, "notes": ["Our DFT code projects the states on free atoms' orbitals, made orthogonal by Löwdin's method, and our own script averages over energy, so counts and shares are approximate.", "A shell's centre is the mean energy of the middle 80% of its filled states, over all its element's atoms, and its marks are the means around their 10% and 90% points. Its count includes its share of the bonds, so a formally empty shell has one too.", "Energies are from the Fermi level, and states are counted down to −17 eV. A shell may have gaps between its marks, so its centre is a mean and needn't be a level. Weight in a distant band can pull a mark far out, and the centre too.", "Densities of states are of both spins, and are converged to about 5%, except beside narrow peaks and in dips. Those at the Fermi level are averaged over about 0.1 eV, so beside a steep edge they take in its tail.", "The rest of the states lies in shells that aren't named, such as most elements' outer s, or in no orbital, as between the atoms. Most metals' empty p shells aren't projected on, so their neighbours' counts and shares take in part of that weight.", "These states are calculated without spin–orbit coupling, which would split Hf 5d and In 5p."], "values": {"filled_shells": {"Hf 5d": {"electrons_per_atom": 3.1, "centre_eV": -2.37, "lower_mark_eV": -6.3, "upper_mark_eV": -0.6}, "In 5s": {"electrons_per_atom": 1.0, "centre_eV": -6.37, "lower_mark_eV": -9.3, "upper_mark_eV": -2.7}, "In 5p": {"electrons_per_atom": 2.1, "centre_eV": -3.52, "lower_mark_eV": -7.9, "upper_mark_eV": -1.0}, "Ga 4s": {"electrons_per_atom": 1.0, "centre_eV": -7.44, "lower_mark_eV": -10.2, "upper_mark_eV": -3.3}, "Ga 4p": {"electrons_per_atom": 2.2, "centre_eV": -3.87, "lower_mark_eV": -8.2, "upper_mark_eV": -1.3}}, "states_at_the_fermi_level_per_eV_per_atom": 0.35, "mean_states_per_eV_per_atom_in_ranges_from_the_fermi_level": {"−1.5 to 0 eV": 0.47, "−0.3 to 0 eV": 0.33, "0 to 0.3 eV": 0.44, "0 to 1.5 eV": 0.66}, "shares_at_the_fermi_level_percent": {"Hf 5d": 67, "In 5p": 16, "Ga 4p": 7, "In 5s": 3, "Ga 4s": 1, "the rest": 5}, "states_at_the_fermi_level_per_eV_per_atom_of_its_element": {"Hf 5d": 0.65, "In 5s": 0.022, "In 5p": 0.12, "Ga 4s": 0.017, "Ga 4p": 0.14}}, "structure": {"cell": {"a": 7.626, "b": 3.132, "c": 9.536, "beta": 94.46}, "sites": [["Hf", "2m", 0.2475, 0, 0.5585], ["Hf", "2m", 0.3201, 0, 0.1293], ["In", "1b", 0, 0.5, 0], ["In", "2n", 0.0538, 0.5, 0.3144], ["In", "2n", 0.326, 0.5, 0.8474], ["Ga", "2n", 0.4367, 0.5, 0.3679]], "relaxed_in": "r²SCAN", "starting_structure": "a calculated one from the Alexandria database"}, "ground_state": {"method": "r²SCAN", "program": "our DFT code", "energy_above_hull_meV_per_atom": 90, "magnetic_order": "none"}, "notes_on_the_results": {"notes": ["Within 1.5 eV of the Fermi level the density of states, per eV and atom and averaged over about 0.1 eV, is highest (0.91) at +1.05 eV. Within 1.5 eV of the Fermi level it is lowest (0.28) at −0.55 eV."]}, "run_times": {"this_property": ["Our DFT code, r²SCAN single point with density of states (11 atoms, 220 k-points, 1,323-point k-mesh for the density of states): 37 s on 16 vCPUs (AMD EPYC)."]}}